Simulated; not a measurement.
{"formula": "Na5MnO4", "space_group": "Pmn2_1", "property": "magnetic ordering temperature, exchange couplings and magnons", "method": {"name": "r²SCAN+U (U = 1.7 eV on Mn) fit to collinear orders' energies, with a classical Monte Carlo", "program": "The DFT code and UppASD 6.0.2", "known_error": "On oxides and fluorides with a U it was mostly too low, and came within a quarter of the measured ordering temperature for 7 of 9 in our first test but only 1 of 11 in a second, where it gave 0.1 to 2 times the measured one, and it was far too high for a ferromagnetic iodide."}, "notes": ["The couplings are from the energies of collinear orders, with the relaxed crystal held. 17 runs were made, in cells of up to 40 atoms. The k-meshes have 16 to 36 points.", "The magnons are from linear spin-wave theory without anisotropy.", "The Curie–Weiss temperature is much rougher than an ordering temperature, and can have the wrong sign where couplings compete.", "A coupling's neighbours are the number of such pairs that an atom of its first site has, on average.", "With the same couplings, quantum spins S would have mean-field and Curie–Weiss temperatures (S + 1)/S times as large as these classical ones.", "With a U the couplings and magnons may still be too strong. Classical spins order too low, which can hide that in the temperature.", "The remaining notes are on the crystal's structure and ground state.", "In our tests on oxides, the gap in r²SCAN with a U missed measured ones by 0.5 eV on average, and was about as often too wide as too narrow.", "r²SCAN+U can choose the wrong magnetic order, or give one to a crystal that really has none."], "structure": {"cell": {"a": 7.74, "b": 5.981, "c": 5.775}, "sites": [["Na", "2a", 0, 0.1779, 0], ["Na", "4b", 0.1781, 0.5715, 0.3024], ["Na", "4b", 0.1988, 0.1063, 0.4922], ["Mn", "2a", 0, 0.6728, 0.7441], ["O", "2a", 0, 0.3744, 0.6226], ["O", "2a", 0, 0.7865, 0.0504], ["O", "4b", 0.2253, 0.7567, 0.6446]], "relaxed_in": "r²SCAN+U (U = 1.7 eV on Mn)", "starting_structure": "a calculated one from the Materials Project"}, "values": {"neel_temperature_K": 7.5, "mean_field_temperature_K": 10.0, "curie_weiss_temperature_K": 0.39, "model_keeps_the_order": true, "magnon_bandwidth_meV": 2.3, "fastest_magnon_speed_km_per_s": 0.46, "mean_spins_with_what_they_induce_μB": {"Mn": 4.0}, "chief_couplings": [{"pair": "Mn–Mn", "distance_Å": 5.25, "neighbours": 4, "spins": "opposed", "J_meV": -0.27}, {"pair": "Mn–Mn", "distance_Å": 5.78, "neighbours": 2, "spins": "parallel", "J_meV": -0.07}, {"pair": "Mn–Mn", "distance_Å": 5.98, "neighbours": 2, "spins": "opposed", "J_meV": -0.04}, {"pair": "Mn–Mn", "distance_Å": 6.22, "neighbours": 4, "spins": "parallel", "J_meV": 0.43}, {"pair": "Mn–Mn", "distance_Å": 7.74, "neighbours": 2, "spins": "parallel", "J_meV": -0.11}, {"pair": "Mn–Mn", "distance_Å": 8.31, "neighbours": 2, "spins": "opposed", "J_meV": -0.05}]}, "ground_state": {"method": "r²SCAN+U", "program": "dft", "energy_above_hull_meV_per_atom": 21, "magnetic_order": "antiferromagnetic"}, "notes_on_the_results": {"notes": ["They are fitted to E = −Σ J e·e over pairs of unit vectors, so a positive J favours parallel spins. There are 6 couplings, out to 8.3 Å, which take in those of longer bonds. The fit misses the energies by 0.01 meV per spin, where those energies span 2.8 meV per spin.", "All of one atom's couplings add up to: Mn +2.58 meV. In such a sum each counts as positive where it favours this order. In the model, parallel spins lie 1.2 meV per spin above this order, with the structure held.", "In the model this order is stable against every small turn, so no spiral, canting or other order lies lower."]}, "run_times": {"this_property": ["r²SCAN+U single point, 9 runs (spin-polarised): from 24 s (20 atoms, 36 k-points) to 84 s (40 atoms, 16 k-points) on 4 vCPUs (AMD EPYC), summing to 7.8 min.", "r²SCAN+U single point, 8 runs (40 atoms, spin-polarised): from 16 s (16 k-points) to 27 s (3×3×3 k-mesh) on 16 vCPUs (AMD EPYC), summing to 2.6 min.", "UppASD, classical Heisenberg Monte Carlo temperature scan with the model's ground state and spin waves (4 spins and 32 couplings per cell, supercells of some thousands of spins): 17 s on 16 vCPUs (Intel Xeon).", "Together these used 78 vCPU-minutes."]}}